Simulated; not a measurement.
{"formula": "Ca3Te2", "space_group": "R-3m", "property": "electric field gradients and quadrupole couplings", "method": {"name": "r²SCAN+rVV10", "program": "dft", "known_error": "In our tests on 74 crystals, 83 quadrupole couplings of various elements lay typically 10% from the measured ones, and within 25% four times in five, though small ones can be far off."}, "notes": ["The gradients are for atoms at rest. Vzz is the tensor's principal value of largest size. A coupling is the size of eQVzz/h, for the isotope's tabulated quadrupole moment Q (Stone, IAEA, INDC(NDS)-0833, 2021). A site's number counts its element's sites in the structure's order.", "Spin–orbit coupling is left out, which can move the gradients at and beside Te. In our tests it moved some heavy elements' by next to nothing, and Bi's in Bi₂Se₃ by over half."], "caution": "Some of these results are doubtful; see the notes after them.", "structure": {"cell": {"a": 4.385, "c": 32.318}, "sites": [["Ca", "3a", 0, 0, 0], ["Ca", "6c", 0, 0, 0.2171], ["Te", "6c", 0, 0, 0.3913]], "relaxed_in": "r²SCAN+rVV10", "starting_structure": "a calculated one from the Alexandria database"}, "values": {"sites": {"Ca1": {"Vzz_1e21_V_per_m2": -0.13, "asymmetry": 0.0, "Vzz_axis": "along c", "isotope": "43Ca", "quadrupole_coupling_size_MHz": 0.128, "highest_NQR_line_MHz": 0.027}, "Ca2": {"Vzz_1e21_V_per_m2": -1.91, "asymmetry": 0.0, "Vzz_axis": "along c", "isotope": "43Ca", "quadrupole_coupling_size_MHz": 1.89, "highest_NQR_line_MHz": 0.404}, "Te": {"Vzz_1e21_V_per_m2": 3.49, "asymmetry": 0.0}}}, "ground_state": {"method": "r²SCAN+rVV10", "program": "dft", "energy_above_hull_meV_per_atom": 101, "magnetic_order": "none"}, "notes_on_the_results": {"notes": ["At Te, a coarser mesh of k-points may change the gradient by up to a quarter, or by 0.04 × 10²¹ V/m² where it is small."]}, "run_times": {"this_property": ["r²SCAN+rVV10 single point with electric field gradients (5 atoms, 2,700 k-points): 10 s on 16 vCPUs (AMD EPYC).", "r²SCAN+rVV10 single point with electric field gradients (5 atoms, 1,058 k-points): 33 s on 4 vCPUs (Intel Xeon).", "Together these used 4.9 vCPU-minutes."]}}